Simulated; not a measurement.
{"fragment": "CH3CH2O", "formula": "C2H5O", "covered_by": "O*, 12 in the cell, or 10.7 a nm²", "face": "Mo(110)", "about": "Part of a network of reactions for the thermal atomic layer deposition of Mo on itself. The slab was cut from the crystal at rev-vdW-DF2's lattice (a = 3.149 Å), and is 6.7 Å thick, with its lowest 50% of atoms held. In rev-vdW-DF2's tests of this slab with Cl, CO and an adatom, a finer k-mesh than the energies' moved an energy of adsorption by up to 0.03 eV (1.5%), a wider cell (where the site was the same) by 0.02 eV (0.8%), and more held layers by 0.02 eV (0.9%), where the percentages are of those energies' mean size. ", "method": "Plane-wave PAW DFT in our DFT code. rev-vdW-DF2 made the structures and vibrations, from starts that learned potentials proposed, and r²SCAN+rVV10, optB88-vdW and RPBE are single points on those structures. optB88-vdW is close kin to rev-vdW-DF2, so their agreement shows little. RPBE has no dispersion, so it binds large fragments too weakly, to the slab and to each other. A star marks what is adsorbed. Energies are electronic, with no zero-point energy unless they say so. PET-MAD ran with D3 dispersion. The slab is Mo64, with its lowest 32 atoms held, in a cell of 1.12 nm² by 25 Å, with a dipole correction. Its k-mesh is 2×2 shifted for structures and 3×3 for energies, which are extrapolated from a Gaussian smearing of 0.2 eV. Each energy had a search for lower electronic states. rev-vdW-DF2's also tested for a magnet, and the other methods have spin only where it found one. In a bond or a structure the slab's atoms are marked (s) and the layer's (l), and z is from the slab's highest atom under the layer alone. Atoms count as bonded within 1.22 times the sum of their covalent radii plus 0.1 Å, and hollows of different stacking aren't told apart. Wavenumbers are with the slab held still, so by the reduced mass the stretch of a bond to one of its atoms is too low, by up to about half where that atom is much the lighter. The layer is held still too, so the stretch of a heavy atom's bond to one of its light atoms can be several times too low. The layer's copies are spectators, and whatever the equation names is added to them. Every structure has that same count, which stay whole on the slab but are arranged anew, and its energy is taken against the layer alone, as its own search arranged it, which needn't be the lowest way. What is added can squeeze the spectators into the rest of a small cell, which can cost more than on a wide face at this coverage. Only a metal atom that is added, bare or in a complex, may bond to spectators, and not if one of its ligands is their like. Any other bond to one counts as another species, and so as another step. Whether such a layer would form, or last at a process's temperature, isn't tested here.", "the_layer_alone_in_rev-vdW-DF2": {"copies_by_their_bonds": {"O to 3 Mo": 11, "O to 4 Mo": 1}}, "known_errors": ["Against 9 binding energies of H, O and small molecules on Ru, Rh and Ir, derived from measurements, the mean absolute error was 0.33 eV (29% of the mean size) in rev-vdW-DF2, 0.49 (43%) in r²SCAN+rVV10, 0.33 (29%) in optB88-vdW and 0.29 (25%) in RPBE. In rev-vdW-DF2, all of them were too strong. RPBE's error is mostly that of NH₃ and two alkanes, which it binds too weakly or not at all. In rev-vdW-DF2, 7 differences between them of over 0.2 eV (0.61 on average) were 25% off, and 100% had the right sign. So rev-vdW-DF2 missed our pass mark (0.2 eV and 25%, with differences under 50% off and 85% right in sign). Trends between faces are barely tested. No measured case had a halogen, a precursor or a large ligand, or was on Mo or a compound.", "That check is of clean faces. Among spectators only two values were checked, water's binding among O on Ru and CO's barrier to burning among O on Rh (with 0.44 of a layer, against the measured 0.5), and the mean absolute error was 0.18 eV (20% of the mean size) in rev-vdW-DF2, 0.33 (37%) in r²SCAN+rVV10, 0.18 (21%) in optB88-vdW and 0.27 (30%) in RPBE. These are too few for a pass.", "A lower arrangement may exist. A fragment that is no step's reactant has seldom had such a start.", "Of 161 random states and tops on covered faces, a search twice as long from another seed found one lower by over 0.1 eV for 29 (18%), by 1.12 eV at most, and only a higher one for 25. It found one for 1 of the 2 that had none.", "In 14 random cases with no spin in the narrower cells, VASP's r²SCAN+rVV10 gave the saddles' heights over their two ends within 0.008 eV of this program's on average (1.0% of their mean size), and 0.04 eV at worst."], "search": "The learned potential PET-MAD relaxed 72 starts, and then 32 changes to the lowest. Some were set aside, as it broke up (2 starts). Another learned potential relaxed the lowest again. DFT relaxed 4 of the proposed structures.", "reaction": "2 CH4(g) + H2O(g) → CH3CH2O* + 2.5 H2(g)", "its_energy_eV": {"covered": {"rev-vdW-DF2": -0.22, "r²SCAN+rVV10": -0.21, "optB88-vdW": -0.33, "RPBE": 1.11, "range": "1.44 eV, 308% of their mean size (0.12 eV without RPBE)", "signs": "differ, but only by RPBE's"}, "clean": {"rev-vdW-DF2": -0.16, "r²SCAN+rVV10": -0.14, "optB88-vdW": -0.27, "RPBE": 0.97}}, "rise_from_the_clean_face_eV": {"rev-vdW-DF2": -0.06, "r²SCAN+rVV10": -0.07, "optB88-vdW": -0.07, "RPBE": 0.14, "range": "0.21 eV, of values near zero (0.01 eV without RPBE)", "signs": "differ, but only by RPBE's"}, "in_rev-vdW-DF2": {"bonded": "O to 3 Mo", "bonded_on_the_clean_face": "O to 3 Mo", "bonds_to_the_slab_Å": {"O8–Mo(s)": [2.11, 2.16, 2.19]}, "own_bonds_Å": {"C1–H2": 1.1, "C1–H3": 1.1, "C1–H4": 1.1, "C1–C5": 1.51, "C5–H6": 1.1, "C5–H7": 1.1, "C5–O8": 1.48}, "bader_charge_e": -0.44, "bader_charges_e": {"C1": 0.03, "H2": 0.03, "H3": 0.04, "H4": 0.02, "C5": 0.4, "H6": 0.06, "H7": 0.06, "O8": -1.07}, "work_function_eV": {"the_layer_alone": 5.94, "with_it": 5.27}, "wavenumbers_cm-1": "39 114 124 235 264 334 425 509 785 821 975 1083 1128 1272 1347 1367 1429 1432 1450 2958 2968 3015 3025 3052", "to_the_nearest_spectators_Å": ["H3–O(l) 2.50", "H7–O(l) 2.65", "O8–O(l) 2.76"], "structure_Å": "C1 0.00 0.00 3.53; H2 -0.93 0.56 3.37; H3 0.85 0.63 3.26; H4 0.08 -0.24 4.60; C5 0.01 -1.30 2.76; H6 0.93 -1.88 2.94; H7 -0.87 -1.92 2.97; O8 -0.02 -1.08 1.30; Mo(s) -0.26 -2.72 -0.09; Mo(s) -1.35 -0.14 -0.03; Mo(s) 1.44 -0.21 -0.08; O(l) 1.84 1.45 1.11; O(l) -1.65 -3.67 1.14; O(l) -2.77 -1.07 1.10"}, "run_times": ["a search for a fragment's layers with the learned potential PET-MAD (89 atoms): 1,288 s on 16 vCPUs (AMD EPYC).", "anneals by molecular dynamics, and relaxations with a learned potential, and not DFT (76 atoms): 125 s on one shared H100.", "relaxations with a learned potential, and not DFT, 2 runs (76 to 84 atoms): 2 s each on one shared H100.", "rev-vdW-DF2 relaxation of a slab in our DFT code, 9 runs (76 to 84 atoms): 40 to 451 s each on 16 vCPUs (AMD EPYC, Intel Xeon).", "rev-vdW-DF2 single point on a slab in our DFT code, with a search for lower electronic states, 4 runs (76 to 84 atoms): 20 to 463 s each on 16 vCPUs (AMD EPYC).", "a search for a fragment's poses with the learned potential PET-MAD (72 atoms): 325 s on 16 vCPUs (AMD EPYC).", "a search for a fragment's poses among spectators with the learned potential PET-MAD (84 atoms): 358 s on 16 vCPUs (AMD EPYC).", "r²SCAN+rVV10 single point on a slab in our DFT code, with a search for lower electronic states, 2 runs (76 to 84 atoms): 150 to 237 s each on 16 vCPUs (AMD EPYC).", "optB88-vdW single point on a slab in our DFT code, with a search for lower electronic states, 2 runs (76 to 84 atoms): 68 to 96 s each on 16 vCPUs (AMD EPYC).", "RPBE single point on a slab in our DFT code, with a search for lower electronic states, 2 runs (76 to 84 atoms): 35 to 96 s each on 16 vCPUs (AMD EPYC, Intel Xeon).", "rev-vdW-DF2 force constants of an adsorbate by finite differences in our DFT code, 2 runs (84 atoms): 777 to 815 s each on 16 vCPUs (Intel Xeon)."]}